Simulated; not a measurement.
{"formula": "PdBe5", "space_group": "F-43m", "property": "plasma frequency and Fermi velocity", "method": {"name": "r²SCAN", "program": "The DFT code and BoltzTraP2 26.3.1", "known_error": "In our tests on 28 metals, its plasma frequencies missed the measured ones by 13% in the median and were mostly too high, most of all in the magnets Fe and FeSn, at 1.7 and 2.6 times the measured."}, "notes": ["BoltzTraP2 interpolated the bands from 328 irreducible k-points. The sums over the Fermi surface are at 300 K, without spin–orbit coupling. The plasma frequency is Drude's, unscreened. All electrons are taken to have one mean free path λ, which isn't calculated. Correlations that make electrons heavier are left out."], "values": {"plasma_frequency_eV": 3.3, "rms_fermi_velocity_1e5_m_per_s": 4.9, "resistivity_times_mean_free_path_1e-16_ohm_m2": 24.2}, "structure": {"cell": {"a": 5.975}, "sites": [["Pd", "4a", 0, 0, 0], ["Be", "4c", 0.25, 0.25, 0.25], ["Be", "16e", 0.6248, 0.6248, 0.6248]], "relaxed_in": "r²SCAN", "starting_structure": "a calculated one from the Materials Project"}, "ground_state": {"method": "r²SCAN", "program": "dft", "energy_above_hull_meV_per_atom": 0, "magnetic_order": "none"}, "run_times": {"this_property": ["r²SCAN single point with band energies, 5 runs (6 atoms, 9×9×9 k-mesh): from 5 s (bands at 56 k-points) to 8 s (bands at 328 k-points) on 4 vCPUs (AMD EPYC), summing to 35 s.", "BoltzTraP2, band interpolation and Boltzmann transport, 3 runs (6 atoms, 4 bands): from 6 s (145 irreducible k-points) to 10 s (56 irreducible k-points) on 4 vCPUs (AMD EPYC), summing to 24 s.", "Together these used 3.9 vCPU-minutes."]}}